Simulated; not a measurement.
{"property": "XPS core-level shifts at a defect", "host": "wurtzite ZnO", "formula": "ZnO", "space_group": "P6_3mc", "defect": "S on a site of O", "symbol": "S_O(0)", "charge": 0, "series": ["Core-level shifts of the host's atoms around a guest on a site of O in wurtzite ZnO"], "method": "Every value is calculated by DFT, and not measured, in the plane-wave PAW program VASP 6.6.1. The cell has 140 sites, on a lattice from r²SCAN in our DFT code, with one mean-value k-point, a cutoff of 410 eV, a finer grid for the density than usual and the PAW files O, S_GW and Zn. The start is the lowest state of this charge in an earlier search of many sites, shapes and spins, in r²SCAN and HSE06. Its relaxation is in the meta-GGA r²SCAN, as a closed shell. That state's bonds, charges and core levels are used to choose at most three atoms, within 5.5 Å of the defect. On that structure, r²SCAN, the screened hybrid HSE06 and the GGA PBEsol give each one's binding energy as the difference of two total energies (ΔSCF), without and with a whole core hole. Its electron leaves the cell, the valence electrons relax, and the atoms and the other core electrons are held. The hole has no spin, and there is no spin–orbit coupling. Such an energy holds a constant of the PAW file, so only its shift is given, from a reference in the same supercell. Our own code aligns each cell with the perfect one by its far atoms' core levels, and takes out the potential of a charged defect's images, as Kumagai and Oba's point charges (Phys. Rev. B 89, 195205) in the crystal's calculated static permittivity. Bader charges are from critic2, with the smooth valence density summed in the whole density's basins, so they can differ from all-electron ones. The warm-ups start from neutral atoms' density, which in a charged cell draws a harmless warning from VASP's mixer (BRMIX).", "definitions": "A positive shift is to a higher binding energy. It's that between two peaks of one sample, with one Fermi level, in the limit of few defects. A defect that moves the Fermi level also moves all the peaks together, which isn't counted. A charged defect's own potential is counted, with no screening by free carriers or by a nearby defect of the other sign. The initial-state part is from the Kohn–Sham core level in the ground state, and the screening part is the rest, which is negative where the electrons screen the hole better than at the reference. The final state is the one that an SCF with a closed shell reached, and there are no satellites, widths or intensities. Few atoms lie beside a dilute defect, so a shift doesn't show that its peak could be seen. A small v is a vacancy.", "lab_check": "This method missed its lab check, whose mark was a mean miss of 25%. On 36 shifts of a host's atom with one or two known bonds changed, r²SCAN's mean miss was 0.63 eV, or 56% of the measured shifts' mean size (59% in HSE06 and 52% in PBEsol). Of the 34 that were measured at 0.3 eV or more, it gave 33 the right sign and 1 almost no shift, but it gave the smaller shift of Si–H in silicon the wrong sign. All are lines of O, C, Si, Ge or As, so no metal's line was checked, and none was measured at a lone defect in a bulk crystal. They are of the same bond at a surface, at an interface or in a film, where its strain, screening and charge differ. Our shift was too large in 13 of the 14 where our defect was charged (mostly O–H), and too small in 15 of the 22 where it was neutral. On 6 shifts between two forms of a guest, mostly in heavily doped or implanted samples, r²SCAN's mean miss was 2.55 eV (89%), with every sign right. Most of that miss is from two shifts in SiO₂ between forms of opposite charge, which it made about 2.5 times too large.", "known_error": "In our tests in r²SCAN, a cell about twice as large moved 35 shifts at 16 charged defects by a mean 0.02 eV (1.5% of their mean size) and at most 0.08, and 12 shifts at 6 neutral ones by a mean 0.04 eV (6%) and at most 0.15, at a deep defect in silicon. A cutoff of 600 eV with harder PAW files for the light elements moved 20 shifts by a mean 0.01 eV (0.7%). Like atoms' core levels in the perfect cells differ by up to 0.04 eV, and mostly by under 0.01, so a shift of under 0.1 eV means little. Searching 61 defects again, with three times the random moves, found a lower state at 7 of their 183 stable charges (4%).", "notes": ["S's own line isn't given, as this defect is the reference for S's other forms in this crystal."], "lines": [{"line": "Zn 2p", "atom": "Zn2", "which": "the Zn whose bonds the defect changes most, or one of several such, which is on or near a site of its own, 2.2 Å from the nearest part of the defect", "neighbours_in_r²SCAN": "3 O at 1.96 to 1.97 Å and 1 S at 2.24 Å", "Bader_charge_in_r²SCAN_e": 1.19, "against": "the line of Zn in the perfect crystal", "shift_eV": {"r²SCAN": 0.12, "HSE06": 0.1, "PBEsol": 0.14}, "agreement_between_methods": "The three methods don't settle the sign, as at least one is within 0.1 eV of zero. They span 0.04 eV, or 33% of their mean size.", "parts_in_r²SCAN_eV": {"initial_state": 0.47, "screening": -0.35}, "alignment_and_images_included_in_r²SCAN_eV": 0.08, "reference_sites_in_r²SCAN": [{"neighbours": "4 O at 1.97 to 1.98 Å", "Bader_charge_e": 1.27}]}, {"line": "O 1s", "atom": "O18", "which": "of the O at and around the defect, the one with the largest initial-state shift, which is on or near a site of its own, 5.2 Å from the nearest part of the defect", "neighbours_in_r²SCAN": "4 Zn at 1.98 Å", "Bader_charge_in_r²SCAN_e": -1.28, "against": "the line of O in the perfect crystal", "shift_eV": {"r²SCAN": 0.01, "HSE06": 0.02, "PBEsol": 0.01}, "agreement_between_methods": "The three methods agree that it's within 0.1 eV of zero. They span 0.01 eV.", "parts_in_r²SCAN_eV": {"initial_state": 0.04, "screening": -0.03}, "alignment_and_images_included_in_r²SCAN_eV": 0.08, "reference_sites_in_r²SCAN": [{"neighbours": "4 Zn at 1.97 to 1.98 Å", "Bader_charge_e": -1.27}]}], "structure_in_r²SCAN": {"shape": "One S lies on a 4-fold site of O, with 4 Zn at 2.24 to 2.25 Å.", "largest_force_eV_per_Å": 0.02, "triplet_above_the_closed_shell_at_this_structure_and_k_point_eV": 2.07, "nearest_and_most_shifted_atoms": {"columns": "atom, x, y and z (Å from the defect's middle), Bader charge (e), and initial-state shift (eV; O 1s and Zn 2p) from its own site in the perfect crystal, or for one of the defect's own atoms from its reference", "rows": ["S1 0.000 0.000 0.000 -0.98 –", "Zn2 0.001 2.111 0.742 +1.19 +0.47", "Zn3 -1.825 -1.064 0.739 +1.19 +0.47", "Zn4 1.826 -1.064 0.738 +1.19 +0.47", "Zn5 0.001 -0.005 -2.251 +1.20 +0.43", "Zn6 0.001 -0.008 3.198 +1.29 +0.06", "O7 0.001 1.914 -2.674 -1.27 -0.03", "O8 -1.657 -0.964 -2.680 -1.27 -0.03", "O9 1.658 -0.965 -2.680 -1.27 -0.03", "O10 0.001 1.912 2.698 -1.27 -0.01", "O11 1.660 -0.966 2.693 -1.27 -0.01", "O12 -1.659 -0.966 2.694 -1.27 -0.02", "O13 -3.310 -0.009 0.017 -1.27 +0.01", "O14 3.311 -0.010 0.017 -1.27 +0.01", "O15 -1.652 2.881 0.022 -1.27 +0.00", "O16 1.655 2.881 0.022 -1.27 +0.00", "Zn17 0.001 -3.730 0.641 +1.28 +0.03", "O18 0.001 -0.003 -5.197 -1.28 +0.04"]}, "primitive_cell_Å": ["3.2354 0.0000 0.0000", "-1.6177 2.8020 0.0000", "0.0000 0.0000 5.2115"], "supercell_matrix": [[2, 4, -1], [1, -3, -1], [-4, -3, -1]], "nearest_image_Å": 12.4}, "run_times": ["r²SCAN relaxation in VASP, with core levels and a triplet's single point (140 atoms): 583 s on 16 vCPUs (AMD EPYC).", "r²SCAN relaxation of the perfect cell in VASP, with core levels (140 atoms): 606 s on 16 vCPUs (AMD EPYC).", "r²SCAN single point in VASP, and its Bader charges in critic2, 2 runs (140 atoms): 525 to 575 s each on 16 vCPUs (AMD EPYC).", "r²SCAN single points without a core hole and with each, in VASP, from a semilocal warm-up, 3 runs (140 atoms): 648 to 909 s each on 16 vCPUs (AMD EPYC).", "HSE06 single point without a core hole, in VASP, from a semilocal warm-up, 2 runs (140 atoms): 999 to 1,536 s each on 16 vCPUs (Intel Xeon).", "HSE06 single point with a core hole, in VASP, from a semilocal warm-up, 4 runs (140 atoms): 1,057 to 1,996 s each on 16 vCPUs (AMD EPYC, Intel Xeon).", "PBEsol single points without a core hole and with each, in VASP, from a semilocal warm-up, 3 runs (140 atoms): 394 to 560 s each on 16 vCPUs (AMD EPYC).", "PBEsol single point without a core hole, in VASP, from a semilocal warm-up (140 atoms): 241 s on 16 vCPUs (AMD EPYC)."]}